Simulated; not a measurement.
{"formula": "Co4Nb2O9", "space_group": "P-3c1", "property": "a calculation that gave no result", "of": {"calculation": "magnetocrystalline anisotropy", "settings": {"functional": "r2SCAN", "self-consistent": false}}, "method": {"name": "magnetocrystalline anisotropy, for the crystal as relaxed in r²SCAN+U (U = 2.3 eV on Co)", "program": "dft"}, "notes": ["The remaining notes are on the crystal's structure and ground state.", "In our tests on oxides, the gap in r²SCAN with a U missed measured ones by 0.5 eV on average, and was about as often too wide as too narrow.", "r²SCAN+U can choose the wrong magnetic order, or give one to a crystal that really has none."], "structure": {"cell": {"a": 5.183, "c": 14.096}, "sites": [["Co", "4d", "1/3", "2/3", 0.0158], ["Co", "4d", "1/3", "2/3", 0.3056], ["Nb", "4c", 0, 0, 0.1415], ["O", "6f", 0.2874, 0, 0.25], ["O", "12g", 0.023, 0.3421, 0.9158]], "relaxed_in": "r²SCAN+U (U = 2.3 eV on Co)", "starting_structure": "a measured one from the Crystallography Open Database"}, "ground_state": {"method": "r²SCAN+U", "program": "dft", "energy_above_hull_meV_per_atom": 1, "magnetic_order": "antiferromagnetic"}, "notes_on_the_results": {"notes": ["The anisotropy is not settled, since the spins' response to spin–orbit coupling comes out unstable. An unstable response may be the method's fault, or the calculated collinear order may be no minimum."]}, "run_times": {"this_calculation": ["r²SCAN single point with force-theorem magnetic anisotropy, stopped by an error, 3 runs (30 atoms, 36 k-points, spin-polarised): 55 to 96 s each on 16 vCPUs (AMD EPYC), summing to 3.5 min."]}}